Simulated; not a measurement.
{"formula": "Pd16S7", "space_group": "I-43m", "property": "orbital make-up of the electronic states", "method": {"name": "r²SCAN, with Löwdin's projections of the states", "program": "our DFT code", "known_error": "In our tests on 61 crystals, our DFT code and VASP agreed within 0.05 eV on a centre and 1 point on a share nine times in ten, but another choice of orbitals often changes a share by 10 to 60% of itself, and typically moves a centre by 0.1 eV, or by 0.3 for an early metal's d and 0.7 for a metal's p."}, "notes": ["Our DFT code projects the states on free atoms' orbitals, made orthogonal by Löwdin's method, and our own script averages over energy, so counts and shares are approximate.", "A shell's centre is the mean energy of the middle 80% of its filled states, over all its element's atoms, and its marks are the means around their 10% and 90% points. Its count includes its share of the bonds, so a formally empty shell has one too.", "Energies are from the Fermi level, and states are counted down to −12 eV, or −17 for S 3p. A shell may have gaps between its marks, so its centre is a mean and needn't be a level. Weight in a distant band can pull a mark far out, and the centre too.", "Densities of states are of both spins, and are converged to about 5%, except beside narrow peaks and in dips. Those at the Fermi level are averaged over about 0.1 eV, so beside a steep edge they take in its tail.", "The rest of the states lies in shells that aren't named, such as most elements' outer s, or in no orbital, as between the atoms. Most metals' empty p shells aren't projected on, so their neighbours' counts and shares take in part of that weight."], "values": {"filled_shells": {"Pd 4d": {"electrons_per_atom": 9.2, "centre_eV": -2.6, "lower_mark_eV": -5.0, "upper_mark_eV": -0.8}, "S 3p": {"electrons_per_atom": 4.4, "centre_eV": -4.84, "lower_mark_eV": -6.9, "upper_mark_eV": -0.8}}, "states_at_the_fermi_level_per_eV_per_atom": 0.68, "mean_states_per_eV_per_atom_in_ranges_from_the_fermi_level": {"−1.5 to 0 eV": 1.18, "−0.3 to 0 eV": 0.7, "0 to 0.3 eV": 0.38, "0 to 1.5 eV": 0.32}, "shares_at_the_fermi_level_percent": {"Pd 4d": 62, "S 3p": 28, "the rest": 10}, "states_at_the_fermi_level_per_eV_per_atom_of_its_element": {"Pd 4d": 0.6, "S 3p": 0.62}}, "structure": {"cell": {"a": 8.987}, "sites": [["Pd", "8c", 0.1158, 0.1158, 0.1158], ["Pd", "24g", 0.1692, 0.1692, 0.4174], ["S", "6b", 0, 0.5, 0.5], ["S", "8c", 0.3437, 0.3437, 0.3437]], "relaxed_in": "r²SCAN", "starting_structure": "a measured one from the Crystallography Open Database"}, "ground_state": {"method": "r²SCAN", "program": "our DFT code", "energy_above_hull_meV_per_atom": 0, "magnetic_order": "none"}, "notes_on_the_results": {"notes": ["Within 1.5 eV of the Fermi level the density of states, per eV and atom and averaged over about 0.1 eV, is highest (1.75) at −0.90 eV. Within 1.5 eV of the Fermi level it is lowest (0.20) at +1.00 eV."]}, "run_times": {"this_property": ["Our DFT code, r²SCAN single point with density of states (23 atoms, 6×6×6 k-mesh, 11×11×11 k-mesh for the density of states): 34 s on 16 vCPUs (AMD EPYC)."]}}